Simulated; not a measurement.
{"formula": "CaAuSb", "space_group": "P6_3/mmc", "property": "thermal expansion", "method": {"name": "harmonic phonons by finite displacements in r²SCAN", "program": "Our DFT code for the forces and phonopy 4.13 for the interpolation, with our own scripts for the force constants and sums", "known_error": "In our tests of r²SCAN, 11 of 136 crystals with a measured structure had an imaginary mode, and in 7 crystals whose lowest mode was at 20i to 73i cm⁻¹, VASP's lay within 9 cm⁻¹ of it."}, "notes": ["The electrons are smeared by 0.15 eV, which weakens any anomaly that comes from the Fermi surface.", "In a metal an imaginary mode can depend on the functional: in our test on a compound without moments, one of about 70i cm⁻¹ in r²SCAN was a real 75 in PBEsol.", "The k-points can move a metal's low modes far: in our tests a denser mesh raised one by half in one metal, and made a large imaginary one real in another.", "The values leave out spin–orbit coupling.", "The remaining notes are on the crystal's structure and ground state.", "A real form can lie above another if it is made at high pressure or temperature. DFT can also misrank two forms, as r²SCAN puts rutile above anatase, and hcp Co above bcc."], "caution": "Some of these results are doubtful; see the notes after them.", "structure": {"cell": {"a": 4.651, "c": 8.211}, "sites": [["Ca", "2a", 0, 0, 0], ["Au", "2c", "1/3", "2/3", 0.25], ["Sb", "2d", "1/3", "2/3", 0.75]], "relaxed_in": "r²SCAN", "starting_structure": "a measured one from the Crystallography Open Database"}, "values": {"mean_linear_expansion_at_300_K_1e-6_per_K": null}, "ground_state": {"method": "r²SCAN", "program": "our DFT code", "energy_above_hull_meV_per_atom": 6, "magnetic_order": "none"}, "notes_on_the_results": {"notes": ["No expansion was calculated, since the quasi-harmonic approximation needs every phonon to be real.", "The imaginary modes weren't calculated again with more k-points, although too few can make one where the bands are steep.", "There are imaginary modes at 1 of the 4 wavevectors that were calculated. The lowest calculated mode is 39i cm⁻¹ at Γ. It has 54% of its kinetic energy on Sb and 43% on Au, and moves the atoms mostly along c. Sb moves furthest. So the crystal, as calculated, would distort at 0 K, unless zero-point motion prevents it. Heat can make such a structure stable, which harmonic phonons can't show.", "The remaining notes are on the crystal's structure and ground state.", "Its volume ends 7% larger than in the measured structure from which it began, which is beyond the usual error.", "The crystal lies 6 meV per atom above another structure of this formula, one from OQMD in space group P6_3mc."]}, "run_times": {"this_property": ["Our DFT code, r²SCAN single point (6 atoms, 648 k-points): 16 s on 4 vCPUs (AMD EPYC).", "Our DFT code, r²SCAN single point, 15 runs: from 18 s (6 atoms, 648 k-points) to 43 s (12 atoms, 324 k-points) on 16 vCPUs, summing to 7.3 min.", "phonopy, phonon spectrum and thermal properties from given force constants (6 atoms): 2 s on 4 vCPUs (AMD EPYC).", "phonopy, phonon density of states from given force constants (6 atoms): 1 s on 4 vCPUs (AMD EPYC).", "Together these used 2.0 vCPU-hours."]}}